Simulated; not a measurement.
{"formula": "Ca4Bi2N", "space_group": "I4/mmm", "property": "plasma frequency and Fermi velocity", "method": {"name": "r²SCAN+rVV10", "program": "The DFT code and BoltzTraP2 26.3.1", "known_error": "In our tests on 28 metals, its plasma frequencies missed the measured ones by 13% in the median and were mostly too high, most of all in the magnets Fe and FeSn, at 1.7 and 2.6 times the measured."}, "notes": ["BoltzTraP2 interpolated the bands from 108 irreducible k-points. The sums over the Fermi surface are at 300 K, without spin–orbit coupling. The plasma frequency is Drude's, unscreened. All electrons are taken to have one mean free path λ, which isn't calculated. Correlations that make electrons heavier are left out."], "values": {"plasma_frequency_eV": 2.46, "rms_fermi_velocity_1e5_m_per_s": 3.92, "resistivity_times_mean_free_path_1e-16_ohm_m2": 33.7, "lowest_plasma_frequency_eV": 2.12, "highest_plasma_frequency_eV": 2.61, "resistivity_times_mean_free_path_along_best_axis_1e-16_ohm_m2": 29.8, "resistivity_times_mean_free_path_along_worst_axis_1e-16_ohm_m2": 45.5}, "structure": {"cell": {"a": 4.806, "c": 16.148}, "sites": [["Ca", "4c", 0, 0.5, 0], ["Ca", "4e", 0, 0, 0.1553], ["Bi", "4e", 0, 0, 0.3571], ["N", "2a", 0, 0, 0]], "relaxed_in": "r²SCAN+rVV10", "starting_structure": "a calculated one from the Alexandria database"}, "ground_state": {"method": "r²SCAN+rVV10", "program": "dft", "energy_above_hull_meV_per_atom": 56, "magnetic_order": "none"}, "notes_on_the_results": {"notes": ["The plasma frequency is 2.61 eV in the ab plane and 2.12 along c, with a root mean square of 2.46. On their own k-mesh, these sums have 0.40 states per eV and atom at the Fermi level.", "The resistivity times λ is 29.8 × 10⁻¹⁶ Ω m² in the ab plane and 45.5 along c, with a harmonic mean of 33.7."]}, "run_times": {"this_property": ["r²SCAN+rVV10 single point with band energies (7 atoms, 243 k-points, bands at 46 k-points): 13 s on 4 vCPUs (AMD EPYC).", "r²SCAN+rVV10 single point with band energies, 2 runs (7 atoms, 243 k-points): 6 s (bands at 108 k-points) and 12 s (bands at 320 k-points) on 16 vCPUs (AMD EPYC).", "BoltzTraP2, band interpolation and Boltzmann transport, 2 runs (7 atoms, 5 bands): 2 s (46 irreducible k-points) and 3 s (108 irreducible k-points) on 4 vCPUs (Intel Xeon).", "Together these used 6.0 vCPU-minutes."]}}